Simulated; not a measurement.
{"fragment": "SiH3SiH2", "formula": "Si2H5", "covered_by": "Si*, 4 in the cell, or 3.7 a nm²", "face": "Rh(211)", "about": "Part of a network of reactions for the thermal atomic layer deposition of Rh on itself. The slab was cut from the crystal at rev-vdW-DF2's lattice (a = 3.811 Å), and is 8.4 Å thick, with its lowest 50% of atoms held. It has (111) terraces three atoms wide, between (100) steps. In rev-vdW-DF2's tests of this slab with Cl, CO and an adatom, a finer k-mesh than the energies' moved an energy of adsorption by up to 0.02 eV (1.3%), a wider cell (where the site was the same) by 0.006 eV (0.4%), and more held layers by 0.03 eV (1.7%), where the percentages are of those energies' mean size. The clean slab has no moment in rev-vdW-DF2, but r²SCAN+rVV10 has a magnetic state that is 2 meV an atom lower, which isn't used.", "method": "Plane-wave PAW DFT in our DFT code. rev-vdW-DF2 made the structures and vibrations, from starts that learned potentials proposed, and r²SCAN+rVV10, optB88-vdW and RPBE are single points on those structures. optB88-vdW is close kin to rev-vdW-DF2, so their agreement shows little. RPBE has no dispersion, so it binds large fragments too weakly, to the slab and to each other. A star marks what is adsorbed. Energies are electronic, with no zero-point energy unless they say so. PET-MAD ran with D3 dispersion. The slab is Rh72, with its lowest 36 atoms held, in a cell of 1.07 nm² by 25 Å, with a dipole correction. Its k-mesh is 2×2 shifted for structures and 3×3 for energies, which are extrapolated from a Gaussian smearing of 0.2 eV. Each energy had a search for lower electronic states. rev-vdW-DF2's also tested for a magnet, and the other methods have spin only where it found one. In a bond or a structure the slab's atoms are marked (s) and the layer's (l), and z is from the slab's highest atom under the layer alone. Atoms count as bonded within 1.22 times the sum of their covalent radii plus 0.1 Å, and hollows of different stacking aren't told apart. Wavenumbers are with the slab held still, so by the reduced mass the stretch of a bond to one of its atoms is too low, by up to about half where that atom is much the lighter. The layer is held still too, so the stretch of a heavy atom's bond to one of its light atoms can be several times too low. The layer serves as the surface. Its atoms stay near their places in the lowest arrangement found in which all touch the slab, and none of the slab's moves by over about 1.8 Å. Each energy is taken against that layer alone. Whatever the equation names is added to the whole layer. Whether such a layer would form, or last at a process's temperature, isn't tested here.", "the_layer_alone_in_rev-vdW-DF2": {"copies_by_their_bonds": {"Si to 5 Rh": 4}, "contacts_of_bonding_length_between_copies": {"Si–Si": 2}}, "known_errors": ["Against 9 binding energies of H, O and small molecules on Ru, Rh and Ir, derived from measurements, the mean absolute error was 0.33 eV (29% of the mean size) in rev-vdW-DF2, 0.49 (43%) in r²SCAN+rVV10, 0.33 (29%) in optB88-vdW and 0.29 (25%) in RPBE. In rev-vdW-DF2, all of them were too strong. RPBE's error is mostly that of NH₃ and two alkanes, which it binds too weakly or not at all. In rev-vdW-DF2, 7 differences between them of over 0.2 eV (0.61 on average) were 25% off, and 100% had the right sign. So rev-vdW-DF2 missed our pass mark (0.2 eV and 25%, with differences under 50% off and 85% right in sign). Trends between faces are barely tested. No measured case had a halogen, a precursor or a large ligand, or was on Mo or a compound.", "That check is of clean faces. Among spectators only two values were checked, water's binding among O on Ru and CO's barrier to burning among O on Rh (with 0.44 of a layer, against the measured 0.5), and the mean absolute error was 0.18 eV (20% of the mean size) in rev-vdW-DF2, 0.33 (37%) in r²SCAN+rVV10, 0.18 (21%) in optB88-vdW and 0.27 (30%) in RPBE. These are too few for a pass.", "A lower arrangement may exist. A fragment that is no step's reactant has seldom had such a start.", "Of 161 random states and tops on covered faces, a search twice as long from another seed found one lower by over 0.1 eV for 29 (18%), by 1.12 eV at most, and only a higher one for 25. It found one for 1 of the 2 that had none.", "In 14 random cases with no spin in the narrower cells, VASP's r²SCAN+rVV10 gave the saddles' heights over their two ends within 0.008 eV of this program's on average (1.0% of their mean size), and 0.04 eV at worst."], "search": "The learned potential PET-MAD relaxed 40 starts, and then 16 changes to the lowest. Another learned potential relaxed the lowest again, with more starts. DFT relaxed 4 of the proposed structures.", "reaction": "2 SiH4(g) → SiH3SiH2* + 1.5 H2(g)", "its_energy_eV": {"covered": {"rev-vdW-DF2": -2.5, "r²SCAN+rVV10": -2.82, "optB88-vdW": -2.28, "RPBE": -1.61, "range": "1.21 eV, 53% of their mean size (0.54 eV without RPBE)", "signs": "agree"}, "clean": {"rev-vdW-DF2": -2.64, "r²SCAN+rVV10": -2.99, "optB88-vdW": -2.47, "RPBE": -1.89}}, "rise_from_the_clean_face_eV": {"rev-vdW-DF2": 0.14, "r²SCAN+rVV10": 0.16, "optB88-vdW": 0.18, "RPBE": 0.28, "range": "0.14 eV, 74% of their mean size (0.04 eV without RPBE)", "signs": "agree"}, "in_rev-vdW-DF2": {"bonded": "Si to 3 Rh; H to 1 Rh (×2)", "bonded_on_the_clean_face": "Si to 3 Rh; H to 1 Rh (×2)", "bonds_to_the_slab_Å": {"Si1–Rh(s)": [2.29, 2.34, 2.36], "H2–Rh(s)": [1.64], "H3–Rh(s)": [1.64]}, "own_bonds_Å": {"Si1–H2": 1.86, "Si1–Si4": 2.35, "Si4–H5": 1.49, "Si4–H6": 1.49, "Si4–H7": 1.49}, "bader_charge_e": 0.64, "bader_charges_e": {"Si1": 0.87, "H2": -0.23, "H3": -0.19, "Si4": 2.09, "H5": -0.64, "H6": -0.64, "H7": -0.64}, "work_function_eV": {"the_layer_alone": 5.2, "with_it": 4.84}, "wavenumbers_cm-1": "48 57 98 168 202 231 247 405 442 474 483 525 642 825 906 907 1739 1767 2144 2162 2170", "structure_Å": "Si1 0.00 0.00 1.37; H2 -0.96 -1.47 0.75; H3 1.78 -0.72 1.52; Si4 -0.62 -0.50 3.58; H5 -2.09 -0.34 3.69; H6 0.08 0.44 4.50; H7 -0.22 -1.91 3.90; Rh(s) -0.59 -0.89 -0.74; Rh(s) -0.21 1.81 -0.03; Rh(s) 1.95 0.00 0.07"}, "doubts": ["Some of these results are doubtful; see the notes after them."], "notes_on_the_results": {"doubts": ["SiH3SiH2* has a pose 1.73 eV lower in rev-vdW-DF2 that counts as broken, though its Si–H distance is only 2.10 Å, so its energy depends on where a bond is taken to end.", "In rev-vdW-DF2 2 of 4 starts of SiH3SiH2* didn't stay as they were. The lowest of those became SiH2SiH2* + H*, 1.73 eV below the given state, which may be short-lived.", "In rev-vdW-DF2 3 of 4 starts of SiH3SiH2* on the clean face didn't stay as they were. The lowest of those became SiHSiH* + 3 H*, 4.00 eV below the given state, which may be short-lived."]}, "run_times": ["a search for a fragment's layers with the learned potential PET-MAD (97 atoms): 4,339 s on 16 vCPUs (AMD EPYC).", "anneals by molecular dynamics, and relaxations with a learned potential, and not DFT (76 atoms): 45 s on one shared H100.", "relaxations with a learned potential, and not DFT, 2 runs (76 to 83 atoms): 1 to 20 s each on one shared H100.", "rev-vdW-DF2 relaxation of a slab in our DFT code, 8 runs (76 to 83 atoms): 52 to 342 s each on 16 vCPUs (AMD EPYC, Intel Xeon).", "rev-vdW-DF2 single point on a slab in our DFT code, with a search for lower electronic states, 4 runs (76 to 83 atoms): 58 to 668 s each on 16 vCPUs (AMD EPYC, Intel Xeon).", "a search for a fragment's poses with the learned potential PET-MAD (83 atoms): 382 s on 16 vCPUs (Intel Xeon).", "r²SCAN+rVV10 single point on a slab in our DFT code, with a search for lower electronic states, 2 runs (76 to 83 atoms): 287 to 332 s each on 16 vCPUs (AMD EPYC, Intel Xeon).", "optB88-vdW single point on a slab in our DFT code, with a search for lower electronic states, 2 runs (76 to 83 atoms): 60 to 67 s each on 16 vCPUs (AMD EPYC, Intel Xeon).", "RPBE single point on a slab in our DFT code, with a search for lower electronic states, 2 runs (76 to 83 atoms): 55 to 81 s each on 16 vCPUs (AMD EPYC, Intel Xeon).", "rev-vdW-DF2 force constants of an adsorbate by finite differences in our DFT code, 2 runs (83 atoms): 361 to 381 s each on 16 vCPUs (AMD EPYC, Intel Xeon)."]}